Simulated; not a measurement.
{"material": "amorphous Si₇₈Al₂₂ oxynitride with 21% N", "nominal_atomic_percent": {"Al": 8.12, "N": 13.25, "O": 49.85, "Si": 28.78}, "how_its_cells_were_made": "The learned potential PET-MAD-S 1.6 cooled 6 melts of about 101 atoms (starting temperature 3800 to 4400 K) at 83 to 96 K/ps, with its pressure corrected to DFT's, to 45% of their starting temperature, and then to 300 K in a few ps. VASP, in r²SCAN+rVV10 without spin, then relaxed each glass's atoms and volume at 0 K. Springs kept the hot anions from pairing. So fast a quench leaves more disorder than a real glass has, and the composition may really crystallise or unmix.", "cell": "Number 6 of 6. One cell's values scatter about the glass's.", "atoms_in_the_cell": {"Al": 8, "N": 14, "O": 51, "Si": 30}, "structure": {"method": "A learned potential's quench, last relaxed in r²SCAN+rVV10 by our DFT code.", "cubic_cell_side_angstrom": 10.864, "positions_angstrom": {"Al": [[9.46, 0.45, 7.04], [3.58, 10.52, 0.11], [5.97, 6.39, 6.18], [0.91, 1.59, 0.86], [10.11, 7.59, 2.87], [6.95, 4.82, 2.76], [10.37, 8.5, 5.55], [3.41, 10.77, 3.21]], "N": [[1.57, 10.78, 4.08], [5.81, 6.14, 2.02], [0.84, 8.5, 2.48], [9.76, 4.25, 10.73], [7.01, 9.06, 8.74], [7.3, 2.75, 10.13], [5.53, 4.45, 5.96], [7.96, 0.53, 2.97], [9.54, 6.83, 1.28], [9.68, 9.36, 3.87], [4.14, 8.64, 8.35], [3.89, 9.59, 4.58], [5.27, 3.31, 8.25], [4.92, 6.1, 7.71]], "O": [[4.06, 5.09, 3.87], [8.01, 10.74, 5.79], [5.31, 4.71, 10.53], [0.46, 6.21, 10.17], [1.39, 2.16, 5.74], [6.43, 2.05, 5.96], [10.75, 10.74, 5.99], [6.08, 3.49, 3.46], [0.96, 2.52, 10.25], [3.76, 2.73, 4.81], [7.47, 4.28, 1.29], [2.85, 6.29, 9.21], [5.86, 8.31, 6.35], [9.24, 7.93, 9.63], [2.2, 7.97, 0.2], [10.24, 1.59, 3.97], [2.87, 4.23, 6.71], [5.2, 7.16, 4.44], [8.35, 5.2, 3.66], [0.83, 5.22, 1.78], [1.67, 4.21, 4.13], [1.43, 8.35, 8.62], [7.74, 0.13, 10.47], [0.86, 2.62, 2.22], [7.66, 6.34, 5.91], [7.6, 1.06, 7.97], [2.63, 10.5, 9.54], [9.58, 1.85, 9.43], [9.8, 4.7, 5.83], [10.72, 0.25, 1.86], [7.39, 6.29, 10.53], [3.18, 9.7, 1.75], [2.48, 10.18, 6.87], [9.29, 8.29, 6.91], [4.29, 1.26, 2.59], [1.27, 8.39, 5.43], [10.57, 3.91, 8.17], [9.21, 2.24, 1.34], [6.7, 9.31, 4.1], [3.11, 3.63, 1.81], [5.26, 10.14, 10.72], [4.73, 2.29, 0.07], [5.0, 7.19, 10.42], [3.25, 7.17, 2.53], [7.92, 3.83, 7.4], [9.48, 10.3, 8.43], [5.5, 10.66, 7.02], [9.97, 6.94, 4.56], [7.49, 8.68, 0.61], [9.66, 2.09, 6.54], [2.63, 1.1, 0.8]], "Si": [[8.41, 3.39, 0.47], [6.77, 9.7, 10.41], [2.34, 8.25, 1.77], [8.79, 8.84, 8.36], [0.28, 9.97, 3.05], [2.37, 3.39, 5.36], [2.31, 9.6, 5.36], [5.63, 9.18, 7.75], [0.48, 1.05, 5.02], [5.92, 6.06, 0.31], [6.79, 0.65, 6.62], [4.91, 3.82, 4.45], [2.62, 9.46, 8.33], [6.45, 3.36, 6.96], [5.66, 3.25, 9.97], [10.55, 5.59, 0.61], [8.44, 7.44, 0.11], [4.36, 4.55, 7.33], [5.36, 8.77, 4.81], [4.28, 7.02, 8.96], [1.62, 3.97, 2.5], [8.88, 5.78, 5.04], [8.09, 10.21, 4.07], [8.04, 1.37, 9.52], [9.36, 1.24, 2.6], [9.51, 3.62, 6.97], [10.53, 3.19, 9.62], [4.55, 6.4, 3.07], [1.63, 7.2, 9.75], [3.77, 2.2, 1.38]]}}, "density": {"method": "The volume that VASP's r²SCAN+rVV10 gave after the learned potential's quench.", "known_error": "It was 4% from the measured density (root mean square) in 45 oxide glasses and dense films.", "g_per_cm3": 2.68}, "thermal_conductivity": {"method": "Calculated by the harmonic theory of Allen and Feldman, in r²SCAN+rVV10 without spin, by our plane-wave PAW DFT code. That relaxed the cell's atoms again at its volume, to 0.003 eV/Å, and found its force constants by perturbation theory, at 500 eV and Γ. They were interpolated to 4×4×4 wavevectors, with the long-ranged forces of the Born charges. A mode's diffusivity sums its couplings to the others by the heat flux, and we gave that sum's delta function a Gaussian's standard deviation of 1.5 meV, which is four spacings of the lower half of the modes. The modes have Bose–Einstein statistics, and the structure is frozen at every temperature. Anharmonicity, the long free paths of sound waves, any electrons' heat and a film's interfaces are left out.", "known_error": "It usually reads low, and it failed its check on films. For about 55 bulk oxide glasses at room temperature, it gave a median 0.8 of the measured value, and 0.65 to 1.1 for eight in ten. About a quarter of those were measured as diffusivities, which we multiplied by our own heat capacities. For 19 oxide and nitride films the median was 0.8 too, but that range was 0.5 to 1.6, and it predicted the changes between one laboratory's films no better than assuming none. In–Zn and In–Ga–Zn oxides read 0.45 to 0.75, and no oxide of Hf or Zr could be checked. Other temperatures are nearly unchecked, and the cold values can be much lower still, as Si₃N₄'s was at 100 K.", "at_300_k_w_per_m_k": 1.04, "along_x_y_and_z_at_300_k_w_per_m_k": [0.994, 1.02, 1.12], "by_temperature_w_per_m_k": {"100 K": 0.448, "150 K": 0.67, "200 K": 0.832, "250 K": 0.953, "300 K": 1.04, "400 K": 1.17, "500 K": 1.25, "600 K": 1.3}}, "dielectric_response": {"method": "Perturbation theory in r²SCAN+rVV10 by our DFT code, on a shifted 2×2×2 mesh, with the ions' part from the harmonic modes at Γ. One soft mode can dominate that part in a cell.", "known_error": "These weren't themselves checked against measurements. In 356 oxide cells both constants were a median 2% above those of a method in VASP, whose static constant erred by about 25% against measured oxides. That one was 1.6 to 1.8 times too high for five of nine films with much La or Zr, and only 0.4 to 0.6 of the four highest measured constants, those of Nb₂O₅, SrTa₂O₆, LaLuO₃ and a bismuth borate.", "electronic_dielectric_constant": 2.7, "static_dielectric_constant": 6.21, "mean_born_charges_e": {"Al": 2.74, "N": -2.07, "O": -1.75, "Si": 3.21}}, "run_times": ["r²SCAN+rVV10 relaxation, perturbation theory with a field and Allen–Feldman sums in our DFT code (103 atoms): 454 s on 16 vCPUs (AMD EPYC)."]}